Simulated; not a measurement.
{"formula": "Tl3Pu2Br8", "space_group": "C2/m", "property": "magnetic ground state among collinear orders", "method": {"name": "r²SCAN+rVV10", "program": "dft", "known_error": "On compounds of Ce, Yb and the actinides in our tests, it told rightly whether a magnet has a net moment or is an antiferromagnet in 29 of 41, and gave moments to 30 of 43 that have no magnetic order."}, "notes": ["The moments are spins alone, and a site's is that within a sphere whose radius is about 0.4 of its atom's shortest bond.", "The values with spin–orbit coupling rest on a further run, with no atom moved and the spins started along c. All the others leave it out. A small change in an actinide's spin doesn't show that the coupling matters little.", "The polarisation is averaged over about 0.1 eV.", "A partly filled 5f shell has several states in r²SCAN, and a calculation can end in one that is up to 0.1 eV per atom above the lowest, with another gap and another ranking of the magnetic orders. In our tests, r²SCAN's volumes for metals with moments on plutonium ran from 6% too small to 10% too large.", "The moments on plutonium are the spins alone, without the orbital moment, which opposes the spin and is usually as large or larger. The real moments on plutonium, and their order, may be quite different, and in many such metals they vanish. With five 5f electrons plutonium's real moment is about 1 μB at most, and with six it is zero, so a larger spin here doesn't mean a larger real moment.", "Without a U, r²SCAN+rVV10 can turn an insulating oxide or halide with moments into a metal.", "r²SCAN+rVV10 can give a metal moments that are too large, or that the real one lacks, and can choose the wrong order."], "caution": "Some of these results are doubtful; see the notes after them.", "structure": {"cell": {"a": 16.618, "b": 9.023, "c": 6.667, "beta": 110.17}, "sites": [["Tl", "2a", 0, 0, 0], ["Tl", "4h", 0, 0.2702, 0.5], ["Pu", "4i", 0.2505, 0, 0.5032], ["Br", "4i", 0.1317, 0, 0.7363], ["Br", "4i", 0.354, 0, 0.236], ["Br", "8j", 0.145, 0.2497, 0.2489]], "relaxed_in": "r²SCAN+rVV10", "starting_structure": "a calculated one from the Alexandria database"}, "values": {"magnetic_order": "ferromagnetic", "kind_of_order_is_decided_in_this_method": false, "net_moment_μB_per_formula_unit": 11.0, "magnetisation_T": 0.27, "site_moments_μB": {"Pu": 5.16}, "spin_polarisation_at_fermi_level_percent": 100, "whole_band_gap_of_the_insulating_spin_eV": 3.32, "with_spin_orbit": {"sizes_of_spin_moments_μB": {"Pu": 4.99}, "net_spin_moment_μB_per_formula_unit": 10.71}, "without_it_on_the_same_k_points": {"sizes_of_spin_moments_μB": {"Pu": 5.16}, "net_spin_moment_μB_per_formula_unit": 11.0}, "list_of_orders": [{"order": "parallel spins", "energy_meV_per_magnetic_atom": 0}, {"order": "spins opposed in none of the Pu–Pu pairs at 4.51 Å, all at 6.67 Å and all at 8.31 Å", "energy_meV_per_magnetic_atom": 0.6}, {"order": "spins opposed in none of the Pu–Pu pairs at 4.51 Å, none at 6.67 Å and all at 8.31 Å", "energy_meV_per_magnetic_atom": 1.1}, {"order": "spins opposed in none of the Pu–Pu pairs at 4.51 Å, all at 6.67 Å and none at 8.31 Å", "energy_meV_per_magnetic_atom": 1.4}, {"order": "spins opposed in all of the Pu–Pu pairs at 4.51 Å, all at 6.67 Å and none at 8.31 Å", "energy_meV_per_magnetic_atom": 41}]}, "ground_state": {"method": "r²SCAN+rVV10", "program": "dft", "energy_above_hull_meV_per_atom": 100}, "notes_on_the_results": {"notes": ["By their coarse meshes of k-points, the list's energies can be several meV off.", "The magnetic order is undecided, since the lowest states are too close to rank with confidence. One of them has opposed spins and no net moment, and the values are for another.", "This is the lowest state found from 17 collinear starts. The list's distances and energies, per Pu, are from rougher runs with fewer k-points, on the structure relaxed from parallel spins. With the full k-points, and relaxed only where that promised a gain, the best other state lies 0.5 meV per Pu higher. The list leaves out further states, from +11.9 up.", "It is a half-metal, with its gap in the minority spin. DFT can miss strong correlation in the 5f bands of plutonium, so the real states at the Fermi level may be quite different."]}}